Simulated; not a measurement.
{"formula": "Na3Ac2(BO3)3", "space_group": "Amm2", "property": "electric field gradients and quadrupole couplings", "method": {"name": "r²SCAN", "program": "dft", "known_error": "In our tests on 74 crystals, 83 quadrupole couplings of various elements lay typically 10% from the measured ones, and within 25% four times in five, though small ones can be far off."}, "notes": ["The gradients are for atoms at rest. Vzz is the tensor's principal value of largest size. A coupling is the size of eQVzz/h, for the isotope's tabulated quadrupole moment Q (Stone, IAEA, INDC(NDS)-0833, 2021). A site's number counts its element's sites in the structure's order.", "We haven't compared a gradient at Ac with measurement, so the known error doesn't cover it.", "The values leave out spin–orbit coupling.", "The remaining notes are on the crystal's structure and ground state.", "The gap in r²SCAN is typically 20 to 30% too narrow, by our tests."], "caution": "Some of these results are doubtful; see the notes after them.", "values": {"sites": {"Na1": {"Vzz_1e21_V_per_m2": -1.83, "asymmetry": 0.13, "isotope": "23Na", "quadrupole_coupling_size_MHz": 4.61, "highest_NQR_line_MHz": 2.31}, "Na2": {"Vzz_1e21_V_per_m2": -1.49, "asymmetry": 0.65, "isotope": "23Na", "quadrupole_coupling_size_MHz": 3.75, "highest_NQR_line_MHz": 2.0}, "Na3": {"Vzz_1e21_V_per_m2": -0.97, "asymmetry": 0.43, "isotope": "23Na", "quadrupole_coupling_size_MHz": 2.43, "highest_NQR_line_MHz": 1.25}, "Ac": {"Vzz_1e21_V_per_m2": 18.5, "asymmetry": 0.6}, "B1": {"Vzz_1e21_V_per_m2": 2.57, "asymmetry": 0.14, "Vzz_axis": "along a", "isotope": "11B", "quadrupole_coupling_size_MHz": 2.52, "highest_NQR_line_MHz": 1.27}, "B2": {"Vzz_1e21_V_per_m2": 2.66, "asymmetry": 0.01, "Vzz_axis": "at 89° to its shortest bond (to O)", "isotope": "11B", "quadrupole_coupling_size_MHz": 2.61, "highest_NQR_line_MHz": 1.31}, "O1": {"Vzz_1e21_V_per_m2": -6.74, "asymmetry": 0.44, "isotope": "17O", "quadrupole_coupling_size_MHz": 4.17, "highest_NQR_line_MHz": 1.21}, "O2": {"Vzz_1e21_V_per_m2": -5.31, "asymmetry": 0.86, "isotope": "17O", "quadrupole_coupling_size_MHz": 3.29, "highest_NQR_line_MHz": 0.89}, "O3": {"Vzz_1e21_V_per_m2": -5.51, "asymmetry": 0.47, "isotope": "17O", "quadrupole_coupling_size_MHz": 3.41, "highest_NQR_line_MHz": 0.984}, "O4": {"Vzz_1e21_V_per_m2": -5.24, "asymmetry": 0.74, "isotope": "17O", "quadrupole_coupling_size_MHz": 3.24, "highest_NQR_line_MHz": 0.895}}}, "structure": {"cell": {"a": 5.209, "b": 11.56, "c": 7.604}, "sites": [["Na", "2a", 0, 0, 0], ["Na", "2a", 0, 0, 0.4025], ["Na", "2b", 0.5, 0, 0.6377], ["Ac", "4e", 0.5, 0.2136, 0.254], ["B", "2b", 0.5, 0, 0.0187], ["B", "4d", 0, 0.2102, 0.5749], ["O", "2b", 0.5, 0, 0.2019], ["O", "4d", 0, 0.1819, 0.1559], ["O", "4e", 0.5, 0.1029, 0.931], ["O", "8f", 0.2304, 0.1555, 0.5394]], "relaxed_in": "r²SCAN", "starting_structure": "a guess, made by putting other elements into another crystal's structure, and relaxing or resizing it with learned potentials"}, "ground_state": {"method": "r²SCAN", "program": "dft", "energy_above_hull_meV_per_atom": 6, "magnetic_order": "none"}, "notes_on_the_results": {"notes": ["By Löwdin's projections, B1's p orbital along the axis of Vzz holds 0.61 electrons, and the two across it 0.65 each on average; B2's p orbital along the axis of Vzz holds 0.56 electrons, and the two across it 0.65 each on average. These counts move charge from anions to cations, so they compare only between sites with like neighbours, and to about 0.03 electron. In our tests an imbalance of under 0.2 electron followed the gradient poorly.", "Where the asymmetry is near 1, Vzz's sign and axis say little."]}, "run_times": {"this_property": ["r²SCAN single point with electric field gradients (17 atoms, 192 k-points): 21 s on 4 vCPUs (AMD EPYC).", "r²SCAN single point (17 atoms, 192 k-points): 24 s on 4 vCPUs (AMD EPYC).", "Together these used 3.0 vCPU-minutes."]}}